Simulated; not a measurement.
{"step": "RuO4* → RuO3* + O*", "covered_by": "Ru*, 24 in the cell, or 22.3 a nm²", "face": "RuAl(100)", "about": "Part of a network of reactions for the thermal atomic layer deposition of RuAl on itself. The slab was cut from the crystal at rev-vdW-DF2's lattice (a = 2.993 Å), and is 8.8 Å thick, with its lowest 57% of atoms held and Al outermost. In rev-vdW-DF2 it had the lowest surface energy of 8 endings of 5 low-index faces that aren't polar, each in its smallest cell, at chemical potentials midway between those of the film's equilibria with its two neighbouring solids. In rev-vdW-DF2's tests of this slab with Cl, CO and an adatom, a finer k-mesh than the energies' moved an energy of adsorption by up to 0.02 eV (0.9%), a wider cell (where the site was the same) by 0.02 eV (0.9%), and more held layers by 0.02 eV (1.2%), where the percentages are of those energies' mean size.", "method": "Plane-wave PAW DFT in our DFT code. rev-vdW-DF2 made the structures and vibrations, from starts that learned potentials proposed, and r²SCAN+rVV10, optB88-vdW and RPBE are single points on those structures. optB88-vdW is close kin to rev-vdW-DF2, so their agreement shows little. RPBE has no dispersion, so it binds large fragments too weakly, to the slab and to each other. A star marks what is adsorbed. Energies are electronic, with no zero-point energy unless they say so. PET-MAD ran with D3 dispersion. The slab is Al48Ru36, with its lowest 48 atoms held, in a cell of 1.07 nm² by 27.5 Å, with a dipole correction. Its k-mesh is 2×2 shifted for structures and 3×3 for energies, which are extrapolated from a Gaussian smearing of 0.2 eV. Each energy had a search for lower electronic states. rev-vdW-DF2's also tested for a magnet, and the other methods have spin only where it found one. In a bond or a structure the slab's atoms are marked (s) and the layer's (l), and z is from the slab's highest atom under the layer alone. Atoms count as bonded within 1.22 times the sum of their covalent radii plus 0.1 Å, and hollows of different stacking aren't told apart. Wavenumbers are with the slab held still, so by the reduced mass the stretch of a bond to one of its atoms is too low, by up to about half where that atom is much the lighter. The layer is held still too, so the stretch of a heavy atom's bond to one of its light atoms can be several times too low. The layer serves as the surface. Its atoms stay near their places in the lowest arrangement found in which all touch the slab, and none of the slab's moves by over about 1.8 Å. Each energy is taken against that layer alone. Whatever the equation names is added to the whole layer. Whether such a layer would form, or last at a process's temperature, isn't tested here. Each reactant and product is at its lowest found, in a cell of its own with the whole layer.", "the_layer_alone_in_rev-vdW-DF2": {"copies_by_their_bonds": {"Ru to 4 Al and 1 Ru": 12, "Ru to 1 Al": 12}, "contacts_of_bonding_length_between_copies": {"Ru–Ru": 96}}, "search": "The learned potential PET-MAD began 18 scans and 40 guesses with the bonds half made, and refined the lowest. DFT tried 3 of its lowest paths, and a lower one may exist. Moves between sites are taken to be faster than the step.", "known_errors": ["Against 15 barriers of small molecules on Ru, Rh, Ir and NiAl, derived from measurements (three are those of functionals that match molecular beams, one of them RPBE), the mean absolute error was 0.41 eV (46% of the mean size) in rev-vdW-DF2, 0.50 (55%) in r²SCAN+rVV10, 0.35 (39%) in optB88-vdW and 0.16 (18%) in RPBE. On average rev-vdW-DF2 put the 7 from the gas 0.56 eV (77%) too low, the 5 splittings on the surface 0.29 eV (31%) too low and the 3 recombinations 0.28 eV (22%) too high. In rev-vdW-DF2, 29 differences between them of over 0.2 eV (0.87 on average) were 58% off, and 86% had the right sign. So rev-vdW-DF2 missed our pass mark (0.2 eV and 25%, with differences under 50% off and 85% right in sign). RPBE met it. Trends between faces are barely tested. No measured case had a halogen, a precursor or a large ligand, or was on Mo or a silicide.", "In all 26 whole reactions that were checked against tabulated enthalpies (of metal halides, carbonyls and RuO₄), all four methods put the way from the gaseous precursor to the film too far uphill, by a mean 1.6 to 1.9 eV a molecule (47% to 57% of the mean size). Their spread doesn't show this error, and how it's shared among the steps is unknown.", "That check is of clean faces. Among spectators only two values were checked, water's binding among O on Ru and CO's barrier to burning among O on Rh (with 0.44 of a layer, against the measured 0.5), and the mean absolute error was 0.18 eV (20% of the mean size) in rev-vdW-DF2, 0.33 (37%) in r²SCAN+rVV10, 0.18 (21%) in optB88-vdW and 0.27 (30%) in RPBE. These are too few for a pass.", "A lower arrangement may exist. A fragment that is no step's reactant has seldom had such a start.", "Of 161 random states and tops on covered faces, a search twice as long from another seed found one lower by over 0.1 eV for 29 (18%), by 1.12 eV at most, and only a higher one for 25. It found one for 1 of the 2 that had none.", "In 14 random cases with no spin in the narrower cells, VASP's r²SCAN+rVV10 gave the saddles' heights over their two ends within 0.008 eV of this program's on average (1.0% of their mean size), and 0.04 eV at worst."], "outcome": "The top is a saddle that was converged on DFT's forces, with a negative curvature along its mode. DFT relaxations from its two sides gave the structures before and after it. Those could stop at 0.05 eV/Å, so either may be a shelf and no true minimum.", "top_above_the_reactants_eV": {"covered": {"rev-vdW-DF2": 0.87, "r²SCAN+rVV10": 1.58, "optB88-vdW": 1.0, "RPBE": 1.51, "range": "0.71 eV, 57% of their mean size (0.71 eV without RPBE)"}, "clean": {"rev-vdW-DF2": 0.74, "r²SCAN+rVV10": 0.77, "optB88-vdW": 0.76, "RPBE": 0.73}}, "top_above_the_free_molecule_eV": {"covered": {"rev-vdW-DF2": -7.58, "r²SCAN+rVV10": -7.47, "optB88-vdW": -7.4, "RPBE": -5.16, "range": "2.42 eV, 35% of their mean size (0.18 eV without RPBE)", "signs": "agree"}, "clean": {"rev-vdW-DF2": -7.13, "r²SCAN+rVV10": -7.52, "optB88-vdW": -7.58, "RPBE": -5.51}}, "rise_of_the_top_from_the_clean_face_eV": {"rev-vdW-DF2": -0.45, "r²SCAN+rVV10": 0.04, "optB88-vdW": 0.18, "RPBE": 0.35, "range": "0.80 eV, 314% of their mean size (0.63 eV without RPBE)", "signs": "differ"}, "rates": {"about": "By transition-state theory, at kT/h over the highest in free energy of the top and the two sides, with no tunnelling, diffusion or count of equivalent paths. Where two fragments meet, a constant is per site, and is to be multiplied by both coverages. The adsorbate's atoms vibrate harmonically on a rigid slab, with imaginary modes and those under 50 cm⁻¹ raised to that, which understates the entropy of what is loosely bound. They leave out the layer's own vibrations and the entropy of its arrangements. The products apart have no energy here, so no rise to them is counted.", "°C": [200, 300, 400], "forward": {"rev-vdW-DF2_zero_point_change_to_the_top_eV": -0.04, "rev-vdW-DF2_prefactor_over_the_top_at_300_°C_per_s": "2.9e+13", "log10_rate_constant_per_s": {"rev-vdW-DF2": [4.6, 6.2, 7.3], "r²SCAN+rVV10": [-3.0, -0.1, 2.0], "optB88-vdW": [3.2, 5.0, 6.3], "RPBE": [-2.2, 0.6, 2.5], "range": [7.6, 6.3, 5.3], "range_without_RPBE": [7.6, 6.3, 5.3]}}, "from_the_gas": {"about": "Of an ideal gas that is trapped at every collision, and then either leaves or takes this step, on 15 sites a nm².", "collisions_per_site_and_s_at_10_Pa": [6300.0, 5700.0, 5300.0], "log10_chance_per_collision": {"rev-vdW-DF2": [0.0, 0.0, 0.0], "r²SCAN+rVV10": [0.0, 0.0, 0.0], "optB88-vdW": [0.0, 0.0, 0.0], "RPBE": [0.0, 0.0, 0.0], "range": [0.0, 0.0, 0.0], "range_without_RPBE": [0.0, 0.0, 0.0]}}}, "in_rev-vdW-DF2": {"apart": {"RuO4*": "Ru to 5 Ru; O to 1 Ru (×4)"}, "along_the_path": {"before": {"eV_against_the_top_on_the_structures_mesh": -0.67, "parting_Ru1–O4_Å": 1.97, "bonded": "Ru to 4 Ru; O to 1 Ru (×4)"}, "top": {"eV_against_the_top_on_the_structures_mesh": 0.0, "parting_Ru1–O4_Å": 2.91, "bonded": "Ru to 4 Ru; O to 1 Ru (×4)"}, "after": {"eV_against_the_top_on_the_structures_mesh": -0.44, "parting_Ru1–O4_Å": 3.71, "bonded": "Ru to 4 Ru; O to 1 Ru (×3); O to 2 Ru"}}, "at_the_top": {"bonds_to_the_slab_Å": {"Ru1–Ru(l)": [2.71, 2.77, 2.77, 2.96], "O2–Ru(l)": [1.87], "O3–Ru(l)": [1.85], "O4–Ru(l)": [1.76], "O5–Ru(l)": [1.85]}, "own_bonds_Å": {"Ru1–O2": 1.88, "Ru1–O3": 1.9, "Ru1–O5": 1.86}, "bader_charge_e": -1.9, "bader_charges_e": {"Ru1": 1.12, "O2": -0.77, "O3": -0.78, "O4": -0.73, "O5": -0.73}, "work_function_eV": {"the_layer_alone": 5.1, "with_it": 5.53}, "moment_of_the_cell_μB": {"the_layer_alone": 11.41, "with_it": 0.56}, "wavenumbers_cm-1": "163i 71 103 147 170 176 207 219 453 467 531 608 611 633 732", "structure_Å": "Ru1 0.00 0.00 4.84; O2 0.69 -1.73 5.10; O3 0.05 1.89 5.04; O4 2.90 0.15 4.84; O5 -1.83 -0.30 4.80; Ru(l) -2.01 -0.32 2.96; Ru(l) -0.03 2.26 3.23; Ru(l) 2.41 0.35 3.16; Ru(l) 0.89 -2.03 3.26"}}, "doubts": ["Some of these results are doubtful; see the notes after them."], "notes_on_the_results": {"doubts": ["RuO4* had the program's warning on its electronic state: changed order.", "On PET-MAD 19 of 112 starts of RuO4* broke up, so it may split as it lands. Its state is only the lowest that stayed whole.", "RuO4* on the clean face moves an atom of the slab by 0.77 Å, so it doesn't simply lie on the face as that was cut.", "The top moves distant atoms of the slab or the layer by up to 0.47 Å, so its energy may include a change of the face itself.", "The layer itself may not last. In rev-vdW-DF2 a structure of it in which a copy rose out of contact with the slab lay 0.42 eV lower, and was set aside.", "The layer alone has a moment in r²SCAN+rVV10 that differs from rev-vdW-DF2's by over 2 μB, so that energy may include the slab's own magnetism."]}, "run_times": ["a search for a fragment's layers with the learned potential PET-MAD (109 atoms): 1,472 s on 16 vCPUs (AMD EPYC).", "anneals by molecular dynamics, and relaxations with a learned potential, and not DFT (108 atoms): 94 s on one shared H100.", "relaxations with a learned potential, and not DFT (108 atoms): 1 s on one shared H100.", "rev-vdW-DF2 relaxation of a slab in our DFT code, 4 runs (108 atoms): 149 to 585 s each on 16 vCPUs (AMD EPYC).", "rev-vdW-DF2 single point on a slab in our DFT code, with a search for lower electronic states, 3 runs (108 to 113 atoms): 185 to 1,764 s each on 32 vCPUs (AMD EPYC, Intel Xeon).", "a search for a fragment's poses with the learned potential PET-MAD (113 atoms): 947 s on 16 vCPUs (AMD EPYC).", "a search for a step's saddles with the learned potential PET-MAD (113 atoms): 878 s on 16 vCPUs (AMD EPYC).", "rev-vdW-DF2 search for a saddle and its ends in our DFT code, with the learned potential PET-MAD choosing the steps (113 atoms): 8,251 s on 16 vCPUs (Intel Xeon).", "r²SCAN+rVV10 single point on a slab in our DFT code, with a search for lower electronic states, 2 runs (108 to 113 atoms): 234 to 2,750 s each on 32 vCPUs (AMD EPYC).", "optB88-vdW single point on a slab in our DFT code, with a search for lower electronic states, 2 runs (108 to 113 atoms): 193 to 480 s each on 32 vCPUs (AMD EPYC).", "RPBE single point on a slab in our DFT code, with a search for lower electronic states, 2 runs (108 to 113 atoms): 240 to 328 s each on 32 vCPUs (AMD EPYC, Intel Xeon).", "rev-vdW-DF2 single point on a slab in our DFT code, with a search for lower electronic states (108 atoms): 405 s on 16 vCPUs (Intel Xeon).", "rev-vdW-DF2 force constants of an adsorbate by finite differences in our DFT code (113 atoms): 1,297 s on 16 vCPUs (AMD EPYC)."]}